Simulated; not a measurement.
{"property": "core-level binding energies and their shifts (XPS)", "surface": "bare C54-TiSi₂(001)", "species": "SiHMe3 (trimethylsilane), after a reaction on the surface. It is split into C3H9Si (bonded to the surface's Si and Ti) and H (bonded to the surface's Si and Ti). Within the adsorbate 1 Si–H bond opened.", "structure_from": "r²SCAN+rVV10 in our DFT code relaxed it, after a search with a learned potential. That search was for the whole adsorbate and met this product on the way, so other products may lie lower, and the barrier to it wasn't calculated. In that functional it lies at -0.99 eV from the clean slab and the free adsorbate.", "series": ["Core levels of the products of the adsorption of trimethylsilyl compounds, Me3SiX, on bare C54-TiSi₂(001), changing the group X", "Core levels of the products of the adsorption of the methylsilanes on bare C54-TiSi₂(001), changing the number of methyl groups", "Core levels of the products of the adsorption of SiHMe3 on bare silicides and aluminides, changing the compound"], "slab": "The slab was cut from the bulk crystal, with 4 atomic layers. The lowest 2 are held at the bulk's places. Here its cell has 32 Ti, 65 Si, 10 H and 3 C in all, on 1.57 nm², which makes 0.64 of the added species per nm². This four-layer slab takes a slight (2×1) distortion, which is calculated and not a measured one. The clean face is metastable, as a rearranged form of a slab of 96 atoms lies about 1.1 eV lower in r²SCAN+rVV10.", "definition": "A binding energy is the energy that takes one electron out of that atom's core shell, with the other electrons relaxed and the nuclei held, as in the main line of an X-ray photoelectron spectrum (XPS). It counts from the Fermi level. For a shift from a gas, the clean face's work function is added. A shift is this line less the other, so that a positive one is a higher binding energy. Its initial-state part is the change in the depth of the shell's Kohn–Sham level without a hole, and its final-state part is the rest, which is negative where the hole is better screened. Satellites, multiplets and vibrations are left out.", "method": "Plane-wave PAW DFT in VASP 6.6.1, in r²SCAN, RPBE and PBEsol, all on that one structure, with a cutoff of 450 eV, real-space projectors, Gaussian smearing of 0.15 eV, a Γ-centred 3×3 mesh, and the Coulomb kernel cut off across the vacuum. The PAW files are Ti_sv, Si_GW, H and C. Each energy is the difference of two self-consistent total energies, with and without the hole (ΔSCF). The hole is spherical and has no spin, and the rest of the core is frozen. The runs have no spin. The electron goes to the Fermi level. Our own classical correction, for a charge and its mirror image with the calculated dipole, takes out the repulsion of the hole's periodic images. Charges are Bader's, from critic2, and count the hole's own. They're only a rough guide to a shift, since a hole makes its atom's basin swell, and the border between two atoms of one element moves easily. So a species' gain of Bader electrons overstates what the hole draws from the slab, most of all where its atom is bonded to the surface. A bond here is a distance within about 0.4 Å of the sum of two covalent radii. For H that is 0.3 Å, so a line's fragment may be named without an H that bridges to the surface.", "scale": "The calculation gives only differences, so each functional is made to match one measured line of each element, which no shift depends on: Si 2p3/2 at 107.1 eV in SiH4 gas (our estimate from the 107.3 eV that Ozaki et al., 2016 give for Si 2p, which we take for the doublet's centre); C 1s at 290.84 eV in CH4 gas (as given by Wang and Chong, 2025); Ti 2p3/2 at 453.8 eV from the Fermi level in titanium (as given by the X-Ray Data Booklet).", "known_errors": "Our lab check was on faces of metals, clean and with atoms or small molecules. r²SCAN missed 19 measured shifts of the substrate's own top atoms by 0.07 eV on average, or 20% of their mean size (RPBE by 0.06 eV and PBEsol by 0.06 eV), and by 0.1 at most, and had the right sign in 15 of the 15 of 0.2 eV or more. It missed 34 binding energies by 0.20 eV on average, or 0.05% (RPBE by 0.26 eV and PBEsol by 0.27 eV), and by 0.7 at most. In a change of those from one species or surface to another it missed by 0.29 eV, or 23% of the changes' mean size. That met our own marks. It had no case like this one, with such a species on this sort of substrate, so these values' errors may be larger. The scale of Ti is set in a metallic crystal, and carries over to other materials less well. On such scales r²SCAN's binding energies of gases were off from measurements by -0.1 to +0.1 eV for Sn, -1.2 to -0.3 eV for Ti, -1.1 to -0.3 eV for Cr, +0.3 to +0.4 eV for Fe and +0.2 to +0.9 eV for Co (at most 0.3%), and no other element was tested. A distance between such a line and another element's has that error too, and shifts between like compounds should be surer. On the molecules by which we chose the PAW files, r²SCAN's shifts differed on average from those of all-electron PySCF, whose whole core relaxes, by 0.18 eV for Si (7%; 6 molecules; 0.11 eV in the final-state part alone), 0.05 eV for C (1%; 10 molecules; 0.03 eV in the final-state part alone) and 0.09 eV for Ti (3%; 3 molecules; 0.10 eV in the final-state part alone). In tests on Al, Cu or Ru, a line moved by 0.02 eV on average and 0.07 at most with the holes twice as far apart, at the same coverage (6 holes, in PBEsol); by 0.01 eV on average and 0.02 at most with a finer k-mesh (6 holes, in PBEsol); by 0.04 eV on average and 0.14 at most with a cutoff of 600 eV and exact projectors (6 holes, in r²SCAN). At the top of a tall species the holes' distance moved one by 0.11 eV. No thicker slab of a metal was tested. No shift of a surface species from a free molecule was checked against measurements, and such a one also has the error of the face's vacuum level. The lines are for this coverage, and include the field of the species in the other cells. In three PBEsol tests outside metals, a quarter of the coverage moved a line by 0.14 to 0.37 eV, or 14 to 27% of the species' change to the vacuum level. A line also depends on its structure: bonds 0.02 Å shorter moved one molecule's Hf 4f by 0.22 eV.", "substrate": {"about": "Its own lines are of a hole in a supercell of 108 atoms of the bulk crystal, at the slab's calculated lattice. The scales' crystals have lattices of their own, so even a pure metal's line can differ a little from the one that sets its scale.", "binding_energy_eV": {"Ti 2p3/2": {"r²SCAN": 453.35, "RPBE": 453.39, "PBEsol": 453.36}, "Si 2p3/2": {"r²SCAN": 98.97, "RPBE": 99.08, "PBEsol": 99.16}}, "clean_face's_work_function_eV": {"r²SCAN": 3.76, "RPBE": 3.66, "PBEsol": 3.84}, "work_function_with_the_species_in_r²SCAN_eV": 3.46}, "lines": [{"line": "Si 2p3/2", "atom": "Si1", "which_is": "Si in C3H9Si, bonded to 3 C, and to Si of the surface", "atoms_like_it_with_itself": 1, "bond_lengths_ang": {"C": [1.88, 1.88, 1.91], "surface Si": [2.38]}, "height_over_the_clean_face's_outermost_heavy_atom_ang": 2.4, "binding_energy_eV": {"r²SCAN": 100.17, "RPBE": 100.17, "PBEsol": 100.2}, "shifts": [{"from": "the substrate's own line", "eV": {"r²SCAN": 1.2, "RPBE": 1.09, "PBEsol": 1.04}, "initial-state_part_in_r²SCAN_eV": 0.31, "final-state_part_in_r²SCAN_eV": 0.89}, {"from": "free SiHMe3's Si bonded to H and 3 C", "eV": {"r²SCAN": -2.04, "RPBE": -2.09, "PBEsol": -1.95}, "initial-state_part_in_r²SCAN_eV": 0.72, "final-state_part_in_r²SCAN_eV": -2.76}], "in_r²SCAN": {"bader_charge_without_and_with_the_hole_e": [1.99, 1.0], "species'_gain_of_bader_electrons_with_the_hole": 0.95, "correction_for_the_hole's_images_already_included_eV": -0.02}}, {"line": "C 1s", "atom": "C2", "which_is": "C in C3H9Si, bonded to 3 H and Si, and to Ti of the surface", "atoms_like_it_with_itself": 1, "bond_lengths_ang": {"H": [1.09, 1.1, 1.1], "Si": [1.91], "surface Ti": [2.6]}, "height_over_the_clean_face's_outermost_heavy_atom_ang": 2.6, "binding_energy_eV": {"r²SCAN": 284.62, "RPBE": 284.59, "PBEsol": 284.59}, "shifts": [{"from": "free SiHMe3's C bonded to 3 H and Si", "eV": {"r²SCAN": -1.54, "RPBE": -1.66, "PBEsol": -1.55}, "initial-state_part_in_r²SCAN_eV": 1.05, "final-state_part_in_r²SCAN_eV": -2.59}], "in_r²SCAN": {"bader_charge_without_and_with_the_hole_e": [-0.84, -1.46], "species'_gain_of_bader_electrons_with_the_hole": 0.61, "correction_for_the_hole's_images_already_included_eV": -0.03}}, {"line": "C 1s", "atom": "C3", "which_is": "C in C3H9Si, bonded to 3 H and Si", "atoms_like_it_with_itself": 2, "bond_lengths_ang": {"H": [1.09, 1.09, 1.09], "Si": [1.88]}, "height_over_the_clean_face's_outermost_heavy_atom_ang": 3.3, "binding_energy_eV": {"r²SCAN": 284.46, "RPBE": 284.46, "PBEsol": 284.44}, "shifts": [{"from": "free SiHMe3's C bonded to 3 H and Si", "eV": {"r²SCAN": -1.7, "RPBE": -1.78, "PBEsol": -1.7}, "initial-state_part_in_r²SCAN_eV": 0.46, "final-state_part_in_r²SCAN_eV": -2.16}], "in_r²SCAN": {"bader_charge_without_and_with_the_hole_e": [-0.76, -1.42], "species'_gain_of_bader_electrons_with_the_hole": 0.62, "range_of_the_like_atoms'_initial-state_shifts_from_this_one_eV": [0.0, 0.07], "correction_for_the_hole's_images_already_included_eV": -0.06}}, {"line": "Ti 2p3/2", "atom": "Ti4", "which_is": "surface Ti bonded to 8 Si, and to C of the species", "atoms_like_it_with_itself": 1, "bond_lengths_ang": {"Si": "2.56 to 2.87", "species C": [2.6]}, "height_over_the_clean_face's_outermost_heavy_atom_ang": 0.0, "binding_energy_eV": {"r²SCAN": 453.94, "RPBE": 453.94, "PBEsol": 453.91}, "shifts": [{"from": "the substrate's own line", "eV": {"r²SCAN": 0.59, "RPBE": 0.54, "PBEsol": 0.55}, "initial-state_part_in_r²SCAN_eV": 1.03, "final-state_part_in_r²SCAN_eV": -0.44}], "in_r²SCAN": {"bader_charge_without_and_with_the_hole_e": [1.27, 0.87], "correction_for_the_hole's_images_already_included_eV": 0.0}}, {"line": "Si 2p3/2", "atom": "Si5", "which_is": "surface Si bonded to 4 Ti, and to Si of the species", "atoms_like_it_with_itself": 1, "bond_lengths_ang": {"Ti": [2.6, 2.79, 2.79, 2.82], "species Si": [2.38]}, "height_over_the_clean_face's_outermost_heavy_atom_ang": 0.1, "binding_energy_eV": {"r²SCAN": 99.15, "RPBE": 99.25, "PBEsol": 99.35}, "shifts": [{"from": "the substrate's own line", "eV": {"r²SCAN": 0.17, "RPBE": 0.18, "PBEsol": 0.19}, "initial-state_part_in_r²SCAN_eV": 0.26, "final-state_part_in_r²SCAN_eV": -0.09}], "in_r²SCAN": {"bader_charge_without_and_with_the_hole_e": [-0.49, -1.23], "correction_for_the_hole's_images_already_included_eV": 0.0}}, {"line": "Ti 2p3/2", "atom": "Ti6", "which_is": "surface Ti bonded to H and 8 Si", "atoms_like_it_with_itself": 1, "bond_lengths_ang": {"H": [1.96], "Si": "2.55 to 2.95"}, "height_over_the_clean_face's_outermost_heavy_atom_ang": 0.0, "binding_energy_eV": {"r²SCAN": 453.83, "RPBE": 453.84, "PBEsol": 453.81}, "shifts": [{"from": "the substrate's own line", "eV": {"r²SCAN": 0.48, "RPBE": 0.45, "PBEsol": 0.45}, "initial-state_part_in_r²SCAN_eV": 0.81, "final-state_part_in_r²SCAN_eV": -0.33}], "in_r²SCAN": {"bader_charge_without_and_with_the_hole_e": [1.24, 0.84], "correction_for_the_hole's_images_already_included_eV": 0.0}}, {"line": "Si 2p3/2", "atom": "Si7", "which_is": "surface Si bonded to H, 2 Si and 4 Ti", "atoms_like_it_with_itself": 1, "bond_lengths_ang": {"H": [1.67], "Si": [2.52, 2.58], "Ti": [2.61, 2.62, 2.62, 2.98]}, "height_over_the_clean_face's_outermost_heavy_atom_ang": 0.0, "binding_energy_eV": {"r²SCAN": 99.47, "RPBE": 99.54, "PBEsol": 99.62}, "shifts": [{"from": "the substrate's own line", "eV": {"r²SCAN": 0.5, "RPBE": 0.46, "PBEsol": 0.47}, "initial-state_part_in_r²SCAN_eV": 0.59, "final-state_part_in_r²SCAN_eV": -0.09}], "in_r²SCAN": {"bader_charge_without_and_with_the_hole_e": [-0.07, -0.73], "correction_for_the_hole's_images_already_included_eV": 0.0}}], "agreement_of_the_functionals": {"shifts_whose_sign_they_agree_on": 8, "shifts_whose_sign_they_disagree_on": 0, "their_mean_span": "0.08 eV, or 8% of the shifts' mean size"}, "clean_face's_top_atoms'_binding_energies_in_r²SCAN_eV": ["Si bonded to 2 Si and 4 Ti, 0.1 Å deep: 99.04", "Ti bonded to 8 Si, 0.1 Å deep: 453.74", "Ti bonded to 10 Si, 2.2 Å deep: 453.35", "Ti bonded to 10 Si, 2.1 Å deep: 453.68", "Si bonded to 2 Si and 5 Ti, 2.2 Å deep: 99.11"], "structure": {"about": "In Å, with z along the outward normal. The atoms with lines are numbered, and the rest of the species and the slab's nearest atoms follow.", "cell_ang": [[12.547, 0.0, 0.0], [-1.763, 12.492, 0.0], [0.0, 0.0, 21.0]], "atoms": ["Si1 0.00 0.00 0.00", "C2 1.89 -0.16 0.25", "C3 -0.52 1.56 0.91", "Ti4 2.14 -0.14 -2.34", "Si5 -0.63 0.38 -2.26", "Ti6 -2.54 -1.66 -2.38", "Si7 -5.05 -0.91 -2.36", "H 2.32 -1.10 -0.11", "H 2.09 -0.15 1.33", "H 2.47 0.70 -0.13", "C -0.79 -1.47 0.86", "H -0.42 -2.43 0.48", "H -1.88 -1.46 0.73", "H -0.59 -1.43 1.94", "H -1.60 1.72 0.82", "H -0.28 1.48 1.98", "H 0.00 2.44 0.52", "H -4.05 -1.47 -1.15", "Si -5.53 0.20 -4.57", "Si -2.92 -0.27 -4.49", "Si 2.56 -1.44 -4.50", "Si -1.97 -2.92 -4.55", "Si 4.92 -0.82 -2.41", "Si -1.63 -4.08 -2.43", "Ti -0.17 -0.85 -4.50", "Ti -4.66 -2.42 -4.46", "Si 1.63 1.18 -4.54", "Ti -6.04 1.51 -2.45", "Si 1.20 2.33 -2.45", "Si -3.34 1.14 -2.33", "Si -1.02 1.72 -4.54", "Si 0.35 -2.24 -2.50", "Ti -1.44 3.04 -2.45", "Si 3.01 -2.82 -2.37", "Si -4.18 -3.96 -2.47", "Si 3.78 2.22 -2.44", "Ti -6.85 -3.28 -2.43", "Ti 4.33 0.69 -4.45", "Si -7.36 -1.93 -4.55"]}, "run_times": ["the ground state of a slab in VASP, in PBEsol and then RPBE and then r²SCAN (110 atoms): 2,428 s on 16 vCPUs (Intel Xeon).", "a core hole of a slab in VASP, in PBEsol and then RPBE and then r²SCAN, 7 runs (110 atoms): 2,832 to 5,779 s each on 16 vCPUs (AMD EPYC, Intel Xeon)."]}